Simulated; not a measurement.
{"formula": "MgZrFe4", "space_group": "F-43m", "property": "electric field gradients and quadrupole couplings", "method": {"name": "r²SCAN", "program": "dft", "known_error": "In our tests on 74 crystals, none a known magnet or with a U, 83 quadrupole couplings lay typically 10% from the measured ones, but small ones can be far off, and in four salts with nearly degenerate d orbitals Fe's Mössbauer splittings were mostly 1.6 to 3 times too large."}, "notes": ["The gradients are for atoms at rest. Vzz is the tensor's principal value of largest size.", "The gradients are those of the magnetic state, whose order, uneven filling of the orbitals or slight distortion can give a site a gradient or an asymmetry that the structure's symmetry forbids. Where it makes a site's atoms differ, the largest is given.", "The remaining notes are on the crystal's structure and ground state.", "r²SCAN puts the magnetic metals Cr, Fe and Co too low in energy beside many of their compounds, so one that has been made can seem unstable, most of all where that element is among its competing phases.", "r²SCAN can give a metal moments that are too large, or that the real one lacks, and can choose the wrong order."], "values": {"sites": {"Mg": {"Vzz_1e21_V_per_m2": 0.0}, "Zr": {"Vzz_1e21_V_per_m2": 0.0}, "Fe": {"Vzz_1e21_V_per_m2": -7.18, "asymmetry": 0.0, "Vzz_axis": "along ⟨111⟩"}}}, "structure": {"cell": {"a": 7.026}, "sites": [["Mg", "4a", 0, 0, 0], ["Zr", "4c", 0.25, 0.25, 0.25], ["Fe", "16e", 0.6241, 0.6241, 0.6241]], "relaxed_in": "r²SCAN", "starting_structure": "a calculated one from the Open Quantum Materials Database"}, "ground_state": {"method": "r²SCAN", "program": "dft", "energy_above_hull_meV_per_atom": 71, "magnetic_order": "ferrimagnetic"}, "notes_on_the_results": {"notes": ["Among the atoms of Fe, Vzz lies along 4 different directions.", "By Löwdin's projections, Fe's d orbitals hold 6.82 electrons, and dxy + dx²−y² − (dxz + dyz)/2 − dz² is −0.09, with z along the axis of Vzz. These counts move charge from anions to cations, so they compare only between sites with like neighbours, and to about 0.03 electron. A positive imbalance makes Vzz more positive, but uneven p orbitals, which aren't counted, often outweigh it."]}, "run_times": {"this_property": ["r²SCAN single point with electric field gradients (6 atoms, 17×17×17 k-mesh, spin-polarised): 33 s on 16 vCPUs (AMD EPYC).", "r²SCAN single point with electric field gradients (6 atoms, 13×13×13 k-mesh, spin-polarised): 59 s on 4 vCPUs (Intel Xeon).", "r²SCAN single point (6 atoms, 1,024 k-points, spin-polarised): 31 s on 4 vCPUs (Intel Xeon).", "Together these used 15 vCPU-minutes."]}}